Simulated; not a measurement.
{"formula": "LaNiCuGa2", "space_group": "P4/nmm", "property": "Bader charges", "method": {"name": "r²SCAN, with Bader's analysis of the density", "program": "our DFT code", "known_error": "In our tests on over 100 crystals, our DFT code's and VASP's mean charges of an element differed by 0.01 e in the median, and by about 0.3 e at most, in perchlorates, where our DFT code's match a calculation with all the electrons."}, "notes": ["Sites are numbered by element in the order of the structure's list, and are given only where an element's atoms differ by 0.05 e or more.", "A Bader charge is not an oxidation state: in a salt it's usually smaller, and in an alloy it also counts how the atoms share the space.", "Our own script averages the atoms' charges, and gives any maximum of the density on a bond between two like atoms of a non-metal or metalloid to those atoms.", "Electrons between the atoms, as in an electride, count as an atom's unless the density has a maximum there."], "values": {"mean_charges_e": {"La": 1.53, "Ni": -0.71, "Cu": -0.42, "Ga": -0.2}, "charges_of_unlike_sites_e": {"Ga1": -0.11, "Ga2": -0.28}, "mean_basin_volumes_Å3": {"La": 21.4, "Ni": 16.8, "Cu": 16.2, "Ga": 17.4}}, "structure": {"origin_choice": 2, "cell": {"a": 4.282, "c": 9.727}, "sites": [["La", "2c", 0.25, 0.25, 0.2506], ["Ni", "2c", 0.25, 0.25, 0.6244], ["Cu", "2a", 0.75, 0.25, 0], ["Ga", "2b", 0.75, 0.25, 0.5], ["Ga", "2c", 0.25, 0.25, 0.8703]], "relaxed_in": "r²SCAN", "starting_structure": "a calculated one from the Open Quantum Materials Database"}, "ground_state": {"method": "r²SCAN", "program": "our DFT code", "energy_above_hull_meV_per_atom": 17, "magnetic_order": "none"}, "run_times": {"this_property": ["Our DFT code, r²SCAN single point with Bader charges (10 atoms, 486 k-points): 32 s on 4 vCPUs (AMD EPYC)."]}}